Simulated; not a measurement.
{"formula": "Mg2SBr2", "space_group": "P-3m1", "property": "spin–orbit splittings at the band edges", "method": {"name": "r²SCAN with spin–orbit coupling", "program": "dft", "known_error": "In our tests on 11 semiconductors with no atom heavier than tellurium, r²SCAN's split-off energies were typically 5% under the measured ones (in Carrier and Wei, arXiv:cond-mat/0403409), while its gaps are usually too narrow, and its spin splittings have had only one test against measurement (Sakano et al., arXiv:1205.3005)."}, "notes": ["The bands, and so the gap, were made self-consistent with spin–orbit coupling, with no atom moved.", "The crystal has an inversion, which with time reversal keeps every level twofold, so no band's spins are split.", "The remaining notes are on the crystal's structure and ground state.", "The gap in r²SCAN+rVV10 is typically 20 to 30% too narrow, by our tests."], "values": {"r²SCAN_gap_without_the_coupling_eV": 4.55, "r²SCAN_gap_with_the_coupling_eV": 4.48, "valence_top_at": "Γ", "conduction_bottom_at": "M", "valence_split_off_energy_eV": 0.2, "valence_spin_splitting_meV": 0, "valence_spin_splitting_coefficient_α_eV_Å": 0, "conduction_spin_splitting_meV": 0, "conduction_spin_splitting_coefficient_α_eV_Å": 0}, "structure": {"cell": {"a": 3.749, "c": 9.312}, "sites": [["Mg", "2d", "1/3", "2/3", 0.1596], ["S", "1a", 0, 0, 0], ["Br", "2d", "1/3", "2/3", 0.6768]], "relaxed_in": "r²SCAN+rVV10", "starting_structure": "a calculated one from the Alexandria database"}, "ground_state": {"method": "r²SCAN+rVV10", "program": "dft", "energy_above_hull_meV_per_atom": 8, "magnetic_order": "none"}, "notes_on_the_results": {"notes": ["Without the coupling, the valence edge at Γ has three levels within 43 meV. With it, the second pair of levels there lies 2.3 meV lower than the first, and the third 209 meV lower. That fits one threefold level which the crystal field has split, with a split-off energy of 204 meV, though the levels' orbitals weren't examined.", "Without the coupling, the conduction edge isn't a threefold level that lies clear of the other bands, so it gets no split-off energy."]}, "run_times": {"this_property": ["r²SCAN single point, 2 runs (5 atoms): 6 s (72 k-points) and 9 s (400 k-points) on 4 vCPUs (Intel Xeon).", "r²SCAN single point with band energies, 3 runs (5 atoms, 72 k-points): from 5 s (bands at 15 k-points) to 15 s (bands at 26 k-points) on 4 vCPUs (Intel Xeon), summing to 28 s.", "r²SCAN+SOC single point with band energies (5 atoms, 72 k-points, with a search for the band edges over many further k-points): 6 s on 16 vCPUs (Intel Xeon).", "Together these used 4.5 vCPU-minutes."]}}